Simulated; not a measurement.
{"formula": "Ba6Sr12Ca", "space_group": "R-3", "property": "Bader charges", "method": {"name": "r²SCAN, with Bader's analysis of the density", "program": "our DFT code", "known_error": "In our tests on over 100 crystals, our DFT code's and VASP's mean charges of an element differed by 0.01 e in the median, and by about 0.3 e at most, in perchlorates, where our DFT code's match a calculation with all the electrons."}, "notes": ["Sites are numbered by element in the order of the structure's list, and are given only where an element's atoms differ by 0.05 e or more.", "A Bader charge is not an oxidation state: in a salt it's usually smaller, and in an alloy it also counts how the atoms share the space.", "Our own script averages the atoms' charges, and gives any maximum of the density on a bond between two like atoms of a non-metal or metalloid to those atoms.", "Electrons between the atoms, as in an electride, count as an atom's unless the density has a maximum there."], "caution": "The crystal's structure or ground state is in some doubt; see the notes after the results.", "structure": {"cell": {"a": 14.994, "c": 17.904}, "sites": [["Ba", "18f", 0.0308, 0.4376, 0.7071], ["Sr", "18f", 0.0371, 0.1815, 0.8106], ["Sr", "18f", 0.0625, 0.8604, 0.4089], ["Ca", "3a", 0, 0, 0]], "relaxed_in": "r²SCAN", "starting_structure": "a calculated one from the Alexandria database"}, "values": {"mean_charges_e": {"Ba": 0.27, "Sr": -0.03, "Ca": -1.23}, "charges_of_unlike_sites_e": {"Sr1": 0.01, "Sr2": -0.07}, "mean_basin_volumes_Å3": {"Ba": 56.3, "Sr": 62.7, "Ca": 72.0}}, "ground_state": {"method": "r²SCAN", "program": "our DFT code", "energy_above_hull_meV_per_atom": 55, "magnetic_order": "antiferromagnetic"}, "notes_on_the_results": {"notes": ["The remaining notes are on the crystal's structure and ground state.", "Only some starts reach its moments, and DFT often gives such a metal moments that the real one lacks, so this one's may not be real.", "Against the structure on which the magnetic orders were first compared, the lowest one's relaxation shifts atoms by up to 0.06 Å."]}, "run_times": {"this_property": ["Our DFT code, r²SCAN single point with Bader charges (38 atoms, 50 k-points, spin-polarised): 41 min on 16 vCPUs (AMD EPYC)."]}}